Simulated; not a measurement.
{"formula": "SrPt2Al", "space_group": "R-3m", "property": "optical response and colour of a metal", "method": {"name": "r²SCAN", "program": "dft", "known_error": "In our tests on 21 metals, its reflectance near 633 nm missed the measured one by 4 percentage points in the median, but by 19 to 28 in copper, TiN and AuAl₂, and in an earlier test by 38 in VN."}, "notes": ["The spectrum is that of independent particles, without local fields or spin–orbit coupling. The free electrons' damping isn't calculated, but taken as 0.1 eV. The transitions between bands are smeared by 0.1 eV, and their lifetimes, which would smooth peaks and dips, are left out.", "A reflectance is a flat surface's at normal incidence, and the colour is that of its mirror reflection in daylight. They and ε are means over polarisations. The film is free-standing and has that mean ε, and the sunlight is AM1.5G. The sphere is far smaller than the wavelength, and a value for a range is a mean over photon energy.", "The lowest plasmon is taken as the first energy at which ε₁ rises through zero with an ε₂ under 2, or under 5 if that zero is sharp. The strongest peak of energy loss can lie far higher. Over 8 eV ε₁ often grazes zero, so the plasmon can be many eV wide, and another zero could have counted. Its energy hasn't been tested against measurement."], "values": {"unscreened_plasma_energy_of_free_electrons_eV": 4.28, "least_unscreened_plasma_energy_over_polarisations_eV": 3.39, "polarisation_of_plasmon_and_onset": "along c", "lowest_plasmon_eV": 12.75, "interband_onset_eV": null, "reflectance_percent": {"450 nm": 47, "550 nm": 59, "633 nm": 63, "650 nm": 64}, "permittivity_at_633_nm": {"ε1": -7.1, "ε2": 12}, "interband_ε2": {"0.5 eV": 65, "0.75 eV": 43, "1 eV": 40, "1.25 eV": 31, "1.5 eV": 20, "2 eV": 12, "3 eV": 8.2, "5 eV": 5.1}, "plasmonic_quality_−ε1/ε2_at_633_nm": 0.58, "colour_CIELAB": {"L*": 81, "a*": 0, "b*": 11, "C*": 11}, "sunlight_absorbed_by_an_opaque_piece_percent": 36, "daylight_through_a_10_nm_film_percent": 36, "width_of_hyperbolic_range_eV": 0.0, "absorption_of_a_small_sphere_in_water_um2_per_um3": {"400 to 700 nm": 26, "700 to 1350 nm": 4.4}, "mean_interband_ε2_from_800_to_2500_nm": 38}, "structure": {"cell": {"a": 5.726, "c": 24.248}, "sites": [["Sr", "3a", 0, 0, 0], ["Sr", "6c", 0, 0, 0.1395], ["Pt", "18h", 0.1661, 0.8339, 0.4127], ["Al", "3b", 0, 0, 0.5], ["Al", "6c", 0, 0, 0.3329]], "relaxed_in": "r²SCAN", "starting_structure": "a guess, made by putting other elements into another crystal's structure, and relaxing or resizing it with learned potentials"}, "ground_state": {"method": "r²SCAN", "program": "dft", "energy_above_hull_meV_per_atom": 6, "magnetic_order": "none"}, "notes_on_the_results": {"notes": ["The free electrons' plasma energy is 4.28 eV (3.4 across c and 5.7 along c). The plasmon is given for light polarised along c, where the crystal conducts best. That polarisation's ε₁ first rises through zero at 2.83 eV, but with an ε₂ of 5.9 that is too damped to count as a plasmon. The lowest zero that is sharp, or has little loss, is the plasmon at 12.75 eV.", "For light polarised along c, the ε₂ of the transitions between bands is already over 1 at 0.3 eV, the lowest energy that is looked at, so no onset is given. A clear window, in which it stays under 1 just above the plasmon, is looked for only where the plasmon lies under 5 eV.", "At 633 nm, by axis, ε is −3.6 + 15i across c and −14 + 7.0i along c. Depending on the polarisation, it reflects 54% across c and 80% along c, a contrast of 26 points.", "Between 0.5 and 5 eV, a small sphere of it in water absorbs with its most prominent peak at 4.04 eV, where its cross-section for each volume is 65 μm² per μm³ and ε is −1.2 + 5.5i for the polarisation that absorbs most. The sphere's plasmon needs ε₁ near −3.5 and a small ε₂.", "From 6.68 eV to 7.69 eV, ε₁ is negative for one polarisation and positive for another, and that is the widest of several such stretches. But to count as hyperbolic it has to be larger in size than ε₂ in both, and no such range is 0.05 eV wide. Within that stretch it comes nearest at 7.00 eV, where ε is 0.87 + 4.4i across c and −0.66 + 4.0i along c."]}, "run_times": {"this_property": ["r²SCAN single point with independent-particle optics (12 atoms, 320 k-points, 187 bands, k·p interpolation between the k-points): 1.9 min on 4 vCPUs (AMD EPYC)."]}}